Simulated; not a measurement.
{"formula": "BiVO4", "space_group": "I4_1/amd", "property": "relaxed structure and ground state", "method": {"name": "LDA", "program": "dft", "in_general": "The crystal is relaxed with density functional theory in a plane-wave PAW code, using LDA, the local density approximation, with spin. DFT starts from a learned potential's guess (PET-MAD or PET-OMat) where that lies near the starting structure, and from the starting structure too where the guess goes far. A few collinear magnetic orders are tried wherever a moment survives, and the relaxation keeps the starting symmetry unless such an order lowers it. All this is at 0 K, for perfectly ordered crystals, without zero-point energy, spin–orbit coupling, a Hubbard U or long-range dispersion forces.", "caveats": ["Spin–orbit coupling, which is left out, may narrow this gap. In our tests on 266 insulators with bismuth, pooled over methods from PBE and r²SCAN to hybrids and G₀W₀, it took 0.45 eV off the gap in the median, and up to 1.7.", "Its PAW files were made for PBE, and in tests two programs' LDA formation energies typically differed by 0.01 eV per atom, and by 0.02 in oxides."]}, "structure": {"origin_choice": 2, "cell": {"a": 7.222, "c": 6.362}, "sites": [["Bi", "4a", 0, 0.75, 0.125], ["V", "4b", 0, 0.25, 0.375], ["O", "16h", 0, 0.0683, 0.2046]], "relaxed_in": "LDA", "starting_structure": "a measured one from the Crystallography Open Database", "before_relaxation": {"space_group": "I4_1/amd", "origin_choice": 2, "cell": {"a": 7.303, "c": 6.584}, "sites": [["Bi", "4a", 0, 0.75, 0.125], ["V", "4b", 0, 0.25, 0.375], ["O", "16h", 0, 0.072, 0.208]]}}, "values": {"volume_Å3_per_atom": 13.83, "density_g_per_cm3": 6.48, "formation_energy_eV_per_atom": -2.232, "band_gap_eV": 2.42, "least_direct_gap_eV": 2.42, "magnetic_order": "none"}, "measured": ["Measured at an unlisted temperature: a = 7.303 Å and c = 6.584 Å (Neues Jahrbuch für Mineralogie, Monatshefte, page 151, 1981; COD 9011741). The relaxed volume is 5.5% smaller. In the measured cell, the relaxed fractional coordinates put every atom within 0.04 Å of its measured place."], "notes_on_the_results": {"notes": ["Relaxed BiVO₄: space group I4_1/amd, 12 atoms in the primitive cell, 13.83 Å³ per atom, 6.48 g/cm³", "Neighbours: Bi has 8 O (4 at 2.35 and 4 at 2.47 Å) [distorted BiO₈ triangular dodecahedron]. V has 4 O at 1.70 Å [VO₄ tetrahedron, angles 101 to 114°]. O has 1 V at 1.70 Å and 2 Bi at 2.35 and 2.47 Å. The shortest Bi–V distance is 3.18 Å, Bi–Bi 3.95 Å and V–V 3.95 Å.", "Formation energy: −2.232 eV per atom, from rhombohedral Bi (space group R-3m), bcc V (space group Im-3m) and O₂ molecules.", "Magnetism: no moments survive from a start with parallel spins.", "Band gap (LDA): 2.42 eV, direct, at a point near k = (0, 0, 0.67). Spin–orbit coupling, which is left out, may narrow this gap. In our tests on 266 insulators with bismuth, pooled over methods from PBE and r²SCAN to hybrids and G₀W₀, it took 0.45 eV off the gap in the median, and up to 1.7. Here k is in the reciprocal axes of the conventional cell."]}, "run_times": {"this_calculation": ["LDA single point, 2 runs (12 atoms): 5 s (4×4×4 k-mesh, spin-polarised) and 5 s (6×6×6 k-mesh) on 4 vCPUs (AMD EPYC).", "LDA relaxation (12 atoms, 4×4×4 k-mesh, 6 steps): 7 s on 4 vCPUs (AMD EPYC).", "LDA single point with band energies, 3 runs (12 atoms, 4×4×4 k-mesh): from 5 s (bands at 32 k-points) to 7 s (bands at 61 k-points) on 4 vCPUs (AMD EPYC), summing to 17 s.", "Together these used 2.3 vCPU-minutes."]}}